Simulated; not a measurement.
{"formula": "ScTiCoRh", "space_group": "P4mm", "property": "Bader charges", "method": {"name": "r²SCAN, with Bader's analysis of the density", "program": "our DFT code", "known_error": "In our tests on over 100 crystals, our DFT code's and VASP's mean charges of an element differed by 0.01 e in the median, and by about 0.3 e at most, in perchlorates, where our DFT code's match a calculation with all the electrons."}, "notes": ["A Bader charge is not an oxidation state: in a salt it's usually smaller, and in an alloy it also counts how the atoms share the space.", "Our own script averages the atoms' charges, and gives any maximum of the density on a bond between two like atoms of a non-metal or metalloid to those atoms.", "Electrons between the atoms, as in an electride, count as an atom's unless the density has a maximum there.", "The remaining notes are on the crystal's structure and ground state.", "r²SCAN puts the magnetic metals Cr, Fe and Co too low in energy beside many of their compounds, so one that has been made can seem unstable, most of all where that element is among its competing phases.", "r²SCAN can give a metal moments that are too large, or that the real one lacks, and can choose the wrong order."], "structure": {"cell": {"a": 3.085, "c": 6.343}, "sites": [["Sc", "1a", 0, 0, 0], ["Ti", "1a", 0, 0, 0.4825], ["Co", "1b", 0.5, 0.5, 0.2666], ["Rh", "1b", 0.5, 0.5, 0.7241]], "relaxed_in": "r²SCAN", "starting_structure": "a calculated one from the Alexandria database"}, "values": {"mean_charges_e": {"Sc": 1.5, "Ti": 1.4, "Co": -1.33, "Rh": -1.58}, "mean_basin_volumes_Å3": {"Sc": 10.4, "Ti": 9.8, "Co": 18.4, "Rh": 21.8}}, "ground_state": {"method": "r²SCAN", "program": "our DFT code", "energy_above_hull_meV_per_atom": 76, "magnetic_order": "ferromagnetic"}, "run_times": {"this_property": ["Our DFT code, r²SCAN single point with Bader charges (4 atoms, 3,600 k-points, spin-polarised): 2.0 min on 4 vCPUs (Intel Xeon)."]}}